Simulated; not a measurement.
{"formula": "Ti2NbMn2", "space_group": "Cmcm", "property": "electric field gradients and quadrupole couplings", "method": {"name": "r²SCAN", "program": "dft", "known_error": "In our tests on 74 crystals, none a known magnet or with a U, 83 quadrupole couplings lay typically 10% from the measured ones, but small ones can be far off, and in four salts with nearly degenerate d orbitals Fe's Mössbauer splittings were mostly 1.6 to 3 times too large."}, "notes": ["The gradients are for atoms at rest. Vzz is the tensor's principal value of largest size. A coupling is the size of eQVzz/h, for the isotope's tabulated quadrupole moment Q (Stone, IAEA, INDC(NDS)-0833, 2021). A site's number counts its element's sites in the structure's order.", "The gradients are those of the magnetic state, whose order, uneven filling of the orbitals or slight distortion can give a site a gradient or an asymmetry that the structure's symmetry forbids. Where it makes a site's atoms differ, the largest is given. An NQR line leaves out the hyperfine field of that order, which would split it.", "The remaining notes are on the crystal's structure and ground state.", "r²SCAN can give a metal moments that are too large, or that the real one lacks, and can choose the wrong order."], "caution": "The crystal's structure or ground state is in some doubt; see the notes after the results.", "structure": {"cell": {"a": 3.028, "b": 21.427, "c": 4.396}, "sites": [["Ti", "4c", 0, 0.047, 0.25], ["Ti", "4c", 0, 0.2373, 0.25], ["Nb", "4c", 0, 0.8573, 0.25], ["Mn", "4c", 0, 0.4518, 0.25], ["Mn", "4c", 0, 0.6456, 0.25]], "relaxed_in": "r²SCAN", "starting_structure": "a calculated one from the Alexandria database"}, "values": {"sites": {"Ti1": {"Vzz_1e21_V_per_m2": -0.48, "asymmetry": 0.76, "isotope": "49Ti", "quadrupole_coupling_size_MHz": 2.9, "highest_NQR_line_MHz": 0.582}, "Ti2": {"Vzz_1e21_V_per_m2": 4.1, "asymmetry": 0.34, "isotope": "49Ti", "quadrupole_coupling_size_MHz": 24.5, "highest_NQR_line_MHz": 5.18}, "Nb": {"Vzz_1e21_V_per_m2": -4.1, "asymmetry": 0.07, "Vzz_axis": "along c", "isotope": "93Nb", "quadrupole_coupling_size_MHz": 31.7, "highest_NQR_line_MHz": 5.29}, "Mn1": {"Vzz_1e21_V_per_m2": 1.26, "asymmetry": 0.16, "isotope": "55Mn", "quadrupole_coupling_size_MHz": 10.0, "highest_NQR_line_MHz": 2.99}, "Mn2": {"Vzz_1e21_V_per_m2": 1.39, "asymmetry": 0.57, "isotope": "55Mn", "quadrupole_coupling_size_MHz": 11.1, "highest_NQR_line_MHz": 3.14}}}, "ground_state": {"method": "r²SCAN", "program": "dft", "energy_above_hull_meV_per_atom": 60, "magnetic_order": "ferromagnetic", "kind_of_order_is_decided_in_this_method": false}, "notes_on_the_results": {"notes": ["By Löwdin's projections, Nb's d orbitals hold 4.46 electrons, and dxy + dx²−y² − (dxz + dyz)/2 − dz² is +0.05, with z along the axis of Vzz. These counts move charge from anions to cations, so they compare only between sites with like neighbours, and to about 0.03 electron. A positive imbalance makes Vzz more positive, but uneven p orbitals, which aren't counted, often outweigh it.", "At Ti1, Ti2, Mn1 and Mn2, a coarser mesh of k-points may change the gradient by up to a quarter, or by 0.04 × 10²¹ V/m² where it is small.", "The remaining notes are on the crystal's structure and ground state.", "The magnetic order is undecided, since the lowest states are too close to rank with confidence."]}, "run_times": {"this_property": ["r²SCAN single point with electric field gradients, 2 runs (10 atoms, spin-polarised): 99 s (1,875 k-points) and 3.8 min (3,200 k-points) on 16 vCPUs (AMD EPYC).", "r²SCAN single point (10 atoms, 720 k-points, spin-polarised): 57 s on 16 vCPUs (AMD EPYC).", "Together these used 1.7 vCPU-hours."]}}